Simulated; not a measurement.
{"formula": "Sr2Bi2O2Se3", "space_group": "C2/m", "property": "lattice thermal conductivity", "of": {"temperature_K": 600}, "method": {"name": "the phonons' Boltzmann equation with three-phonon, four-phonon and isotope scattering, and wave-like tunnelling between branches, on forces from r²SCAN", "program": "The DFT code, phono3py 4.13 and FourPhonon 1.3, with our own scripts for the force constants", "known_error": "In our test of r²SCAN near 300 K on 7 crystals with such strongly damped phonons, it was typically a factor of 1.4 from the measured value, and mostly too low."}, "notes": ["The conductivity is a mean over directions, for the perfect lattice as it is at 0 K, whether or not that survives to this temperature.", "The force constants were fitted to the forces in 158 randomly displaced supercells, with Born charges found by perturbation theory with r²SCAN.", "The strongest bonds set the cubic forces' share, which says little of a loosely held atom.", "The carriers' medians are weighted by the heat that each mode carries, and that of the free path needn't be the product of the other two. These medians follow whichever modes still carry the heat, so more scattering can raise them.", "The carriers' speed along a direction is only its part that way, and the figures that name no direction are of the mean.", "Branches are counted from the lowest at each wavevector.", "The phonons' mesh has 1,050 wavevectors, and a listed mode's share of the heat is that of all its equivalent wavevectors together. The modes nearest Γ also stand for the longer waves that the mesh misses, so their shares, and those of the lowest frequencies, depend on the mesh. The four-phonon rates are sampled at random, so the lifetime and share of a mode that is scattered mostly that way can be far off.", "Tunnelling between branches is in the conductivity, and is left out of the shares of the heat and of the medians.", "The grains' walls are taken to scatter every phonon. The values by axis within one grain have the bulk crystal's tunnelling.", "An element's sites are numbered in the order in which the structure lists them.", "Wavevectors q are in the reciprocal axes of the conventional cell.", "The vibrations are calculated without spin–orbit coupling, which can shift them with such heavy atoms.", "The remaining notes are on the crystal's structure and ground state.", "Without spin–orbit coupling, the gap in r²SCAN of a compound of Pb, Bi or Po can be far wider than the real one, as it is in PbTe and Bi₂Te₃.", "With spin–orbit coupling a gap in r²SCAN is usually too narrow, so it needn't be nearer the real one than the gap without."], "caution": "Some of these results are doubtful; see the notes after them.", "structure": {"cell": {"a": 13.566, "b": 4.101, "c": 9.581, "beta": 123.17}, "sites": [["Sr", "4i", 0.1069, 0, 0.3977], ["Bi", "4i", 0.3086, 0, 0.8624], ["O", "4i", 0.3126, 0, 0.6479], ["Se", "2a", 0, 0, 0], ["Se", "4i", 0.3714, 0, 0.2858]], "relaxed_in": "r²SCAN", "starting_structure": "a measured one from the Crystallography Open Database"}, "values": {"conductivity_W_per_m_K": 0.79, "conductivity_by_axis_W_per_m_K": {"a": 0.52, "b": 1.3, "c": 0.47}, "principal_conductivities_W_per_m_K": [0.45, 0.66, 1.3], "isotopically_pure_conductivity_W_per_m_K": 0.79, "conductivity_in_100_nm_grains_W_per_m_K": 0.74, "conductivity_by_axis_within_one_100_nm_grain_W_per_m_K": {"a": 0.47, "b": 1.2, "c": 0.43}, "frequency_below_which_heat_is_carried_in_100_nm_grains_cm-1": {"50%": 44, "90%": 323}, "percent_of_heat_by_the_lowest_three_branches_in_100_nm_grains": 56, "lattice_thermal_diffusivity_mm2_per_s": 0.48, "isochoric_heat_capacity_MJ_per_m3_K": 1.64, "heat_carriers": {"median_free_path_nm": 4.0, "median_speed_km_per_s": 1.6, "median_lifetime_ps": 2.6, "percent_of_heat_capacity_that_carries_half_the_heat": 2.3}, "heat_carriers_along_the_best_direction": {"median_speed_km_per_s": 1.3, "median_lifetime_ps": 1.7, "percent_of_heat_capacity_that_carries_half_the_heat": 3.1}, "heat_carriers_along_the_worst_direction": {"median_speed_km_per_s": 1.1, "median_lifetime_ps": 4.6, "percent_of_heat_capacity_that_carries_half_the_heat": 0.45}, "frequency_below_which_heat_is_carried_cm-1": {"50%": 41, "90%": 316}, "percent_of_heat_by_frequency_cm-1": {"0 to 100": 75, "100 to 200": 13, "200 to 300": 0, "300 to 400": 6, "400 to 500": 0, "500 to 600": 5}, "percent_of_heat_by_branch": {"1": 20, "2": 21, "3": 20, "4": 2, "5": 2, "6": 1, "7 to 27": 34}, "modes_that_carry_the_most_heat": [{"branch": 3, "at": "q = (0, 1/15, 0)", "equivalent_wavevectors": 2, "frequency_cm-1": 20, "speed_km_per_s": 3.7, "lifetime_ps": 12, "percent_of_heat": 1.9}, {"branch": 3, "at": "q = (0, 0, 1/7)", "equivalent_wavevectors": 2, "frequency_cm-1": 21, "speed_km_per_s": 3.5, "lifetime_ps": 12, "percent_of_heat": 1.6}, {"branch": 2, "at": "q = (1/5, 0, 0)", "equivalent_wavevectors": 2, "frequency_cm-1": 10, "speed_km_per_s": 1.9, "lifetime_ps": 37, "percent_of_heat": 1.5}, {"branch": 3, "at": "q = (1/5, 0, 0)", "equivalent_wavevectors": 2, "frequency_cm-1": 21, "speed_km_per_s": 3.6, "lifetime_ps": 9.0, "percent_of_heat": 1.4}, {"branch": 3, "at": "q = (1/5, 0, −1/7)", "equivalent_wavevectors": 2, "frequency_cm-1": 17, "speed_km_per_s": 2.9, "lifetime_ps": 14, "percent_of_heat": 1.4}, {"branch": 2, "at": "q = (1/5, 1/15, 0)", "equivalent_wavevectors": 4, "frequency_cm-1": 16, "speed_km_per_s": 1.9, "lifetime_ps": 18, "percent_of_heat": 1.3}, {"branch": 3, "at": "q = (0, 1/15, 1/7)", "equivalent_wavevectors": 4, "frequency_cm-1": 27, "speed_km_per_s": 3.2, "lifetime_ps": 6.2, "percent_of_heat": 1.3}, {"branch": 3, "at": "q = (1/5, 1/15, −1/7)", "equivalent_wavevectors": 4, "frequency_cm-1": 24, "speed_km_per_s": 3.1, "lifetime_ps": 6.7, "percent_of_heat": 1.2}], "heat_capacity_weighted_anharmonic_linewidth_percent_of_frequency": 7.6, "cubic_forces_at_classical_thermal_displacements_percent_of_harmonic": 28, "four_phonon_percent_of_heat_carrying_phonons_scattering": 22, "tunnelling_percent_of_conductivity": 29}, "ground_state": {"method": "r²SCAN", "program": "dft", "energy_above_hull_meV_per_atom": 0, "magnetic_order": "none"}, "notes_on_the_results": {"notes": ["The direction of the lowest principal value lies 20° from c.", "The conductivity would be 33% higher without four-phonon scattering, and 1% lower in the relaxation-time approximation.", "Our own correction for the longest sound waves, which phono3py's mesh samples poorly, gives 7% of the conductivity.", "Tunnelling isn't calculated again for the mean values without four-phonon scattering, with one isotope of each element and in grains, but is held at 0.23 W/(m K).", "By the fitted force constants, the lowest optical mode at Γ is 53 cm⁻¹, moving the atoms mostly along b, with 79% of its kinetic energy on Bi and 14% on Se (14% on Se2); and the lowest mode of the waves that double the cell, at the zone-boundary point q = (1, 0, 0), is 24 cm⁻¹, with 51% of its kinetic energy on Se (35% on Se2 and 16% on Se1) and 45% on Bi. Under 40 cm⁻¹ the fit can be off by tens of cm⁻¹, and can hide a weak instability.", "At 600 K its phonons are strongly damped. Heat then also shifts their frequencies, which is left out, and can change the value by a third or more.", "A separate calculation of its harmonic spectrum, by frozen waves, found no imaginary mode at its own wavevectors.", "The remaining notes are on the crystal's structure and ground state.", "The crystal's relaxation began in space group P2_1/c with 18 atoms in the primitive cell, and ended within 0.03 Å of the higher symmetry of space group C2/m."]}, "run_times": {"this_property": ["Drawing of randomly displaced supercells: 2 s on 4 vCPUs (Intel Xeon).", "r²SCAN single point, 66 runs: from 11 s (45 atoms, 6 k-points) to 40 s (45 atoms, 24 k-points) on 16 vCPUs (AMD EPYC), summing to 19 min.", "r²SCAN single point, 96 runs: from 19 s (27 atoms, 2×2×2 k-mesh) to 57 s (36 atoms, 2×2×2 k-mesh) on 4 vCPUs (AMD EPYC), summing to 53 min.", "r²SCAN DFPT permittivity and Born charges with their ground state (9 atoms, 81 k-points, 375-point k-mesh for the density and further k-points of its own for the field's response): 2.3 min on 16 vCPUs (AMD EPYC).", "phono3py and FourPhonon, phonon Boltzmann transport with three-phonon scattering and randomly sampled four-phonon processes, after a fit of force constants to given forces (9 atoms, 1,050 three-phonon q-points): 4.0 min on 16 vCPUs (Intel Xeon).", "Together these used 10 vCPU-hours."]}}